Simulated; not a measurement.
{"formula": "MoRuP", "space_group": "P-62m", "property": "optical response and colour of a metal", "method": {"name": "r²SCAN", "program": "dft", "known_error": "In our tests on 21 metals, its reflectance near 633 nm missed the measured one by 4 percentage points in the median, but by 19 to 28 in copper, TiN and AuAl₂, and in an earlier test by 38 in VN."}, "notes": ["The spectrum is that of independent particles, without local fields or spin–orbit coupling. The free electrons' damping isn't calculated, but taken as 0.1 eV. The transitions between bands are smeared by 0.1 eV, and their lifetimes, which would smooth peaks and dips, are left out.", "A reflectance is a flat surface's at normal incidence, and the colour is that of its mirror reflection in daylight. They and ε are means over polarisations. The film is free-standing and has that mean ε, and the sunlight is AM1.5G. The sphere is far smaller than the wavelength, and a value for a range is a mean over photon energy.", "These are the figures of the magnetic order that is given, and can change much with that order. The plasma energy and colour can be far off if the moments are false. Its magnetic order, with its orbitals, has less symmetry than the structure, and so adds to any difference between polarisations. Domains, or warmth, would average that part out.", "The lowest plasmon is taken as the first energy at which ε₁ rises through zero with an ε₂ under 2, or under 5 if that zero is sharp."], "caution": "The crystal's structure or ground state is in some doubt; see the notes after the results.", "structure": {"cell": {"a": 6.055, "c": 3.839}, "sites": [["Mo", "3f", 0.4054, 0, 0], ["Ru", "3g", 0.7383, 0, 0.5], ["P", "1a", 0, 0, 0], ["P", "2d", "1/3", "2/3", 0.5]], "relaxed_in": "r²SCAN", "starting_structure": "a calculated one from the Materials Project"}, "values": {"unscreened_plasma_energy_of_free_electrons_eV": 2.26, "least_unscreened_plasma_energy_over_polarisations_eV": 1.94, "polarisation_of_plasmon_and_onset": "across c", "lowest_plasmon_eV": null, "interband_onset_eV": null, "reflectance_percent": {"450 nm": 53, "550 nm": 59, "633 nm": 59, "650 nm": 60}, "permittivity_at_633_nm": {"ε1": 4.6, "ε2": 32}, "interband_ε2": {"0.5 eV": 52, "0.75 eV": 37, "1 eV": 35, "1.25 eV": 38, "1.5 eV": 44, "2 eV": 32, "3 eV": 22, "5 eV": 13}, "colour_CIELAB": {"L*": 81, "a*": -1, "b*": 4, "C*": 4}, "sunlight_absorbed_by_an_opaque_piece_percent": 41, "daylight_through_a_10_nm_film_percent": 15, "width_of_hyperbolic_range_eV": 0.0, "absorption_of_a_small_sphere_in_water_um2_per_um3": {"400 to 700 nm": 9.9, "700 to 1350 nm": 2.6}, "mean_interband_ε2_from_800_to_2500_nm": 39}, "ground_state": {"method": "r²SCAN", "program": "dft", "energy_above_hull_meV_per_atom": 43, "magnetic_order": "ferrimagnetic", "kind_of_order_is_decided_in_this_method": false}, "notes_on_the_results": {"notes": ["The free electrons' plasma energy is 2.26 eV (2.4 across c and 1.9 along c). The plasmon is given for light polarised across c, where the crystal conducts best. That polarisation's ε₁ first rises through zero at 0.30 eV, but with an ε₂ of 85 that is too damped to count as a plasmon. That polarisation has no plasmon up to 24 eV.", "Up to 8 eV, the mean ε₂ of the transitions between bands has a local peak of 45 at 1.6 eV. For light polarised across c, the ε₂ of the transitions between bands is already over 1 at 0.3 eV, the lowest energy that is looked at, so no onset is given.", "At 633 nm, depending on the polarisation, it reflects 61% across c and 56% along c, a contrast of 5 points.", "The absorption of a small sphere of it in water has no strong, clear peak between 0.5 and 5 eV, but rises to 39 μm² per μm³ by 5 eV. The sphere's plasmon needs ε₁ near −3.5 and a small ε₂.", "From 5.61 eV to 6.63 eV, ε₁ is negative for one polarisation and positive for another, and that is the widest of several such stretches. But to count as hyperbolic it has to be larger in size than ε₂ in both, and no such range is 0.05 eV wide. Within that stretch it comes nearest at 5.82 eV, where ε is −1.6 + 8.8i across c and 1.7 + 8.9i along c.", "The remaining notes are on the crystal's structure and ground state.", "The crystal lies 43 meV per atom above another structure of this formula, a measured one (COD 1532784) in space group Pnma.", "The magnetic order is undecided, since the lowest states are too close to rank with confidence. DFT often gives a metal weak moments that the real one lacks, so this one's may not be real."]}, "run_times": {"this_property": ["r²SCAN single point with independent-particle optics (9 atoms, 832 k-points, 123 bands, k·p interpolation between the k-points, spin-polarised): 81 s on 16 vCPUs (AMD EPYC)."]}}